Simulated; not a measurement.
{"material": "amorphous Al₉₀Mg₁₀ oxynitride with 50% N", "nominal_atomic_percent": {"Al": 41.67, "Mg": 4.63, "N": 26.85, "O": 26.85}, "how_its_cells_were_made": "The learned potential PET-MAD-S 1.6 cooled 6 melts of about 99 atoms (starting temperature 3100 to 3700 K) at 69 to 82 K/ps, with its pressure corrected to DFT's, to 45% of their starting temperature, and then to 300 K in a few ps. VASP, in r²SCAN+rVV10 without spin, then relaxed each glass's atoms and volume at 0 K. Springs kept the hot anions from pairing. So fast a quench leaves more disorder than a real glass has, and the composition may really crystallise or unmix.", "cell": "Number 2 of 6. One cell's values scatter about the glass's.", "atoms_in_the_cell": {"Al": 43, "Mg": 4, "N": 27, "O": 28}, "structure": {"method": "A learned potential's quench, last relaxed in r²SCAN+rVV10 by our DFT code.", "cubic_cell_side_angstrom": 10.451, "positions_angstrom": {"Al": [[3.67, 3.6, 2.7], [5.07, 4.5, 6.11], [0.33, 5.18, 3.98], [0.95, 0.48, 5.6], [2.68, 3.21, 5.87], [3.32, 7.88, 7.89], [8.65, 7.73, 9.05], [9.07, 4.8, 9.83], [6.35, 2.85, 4.02], [0.86, 2.49, 3.24], [7.63, 5.45, 4.21], [0.46, 8.14, 3.97], [5.23, 6.14, 3.73], [8.54, 1.28, 4.1], [9.58, 6.4, 6.32], [4.95, 1.83, 9.37], [0.73, 9.58, 8.46], [6.16, 5.09, 8.87], [2.81, 6.68, 2.53], [5.7, 7.95, 9.77], [8.45, 9.26, 2.33], [0.82, 4.29, 7.94], [5.38, 8.81, 2.09], [4.21, 1.08, 6.4], [1.24, 6.58, 9.51], [1.35, 10.17, 2.33], [2.47, 1.75, 1.02], [6.71, 7.26, 6.47], [9.77, 1.29, 7.84], [9.97, 3.37, 5.63], [2.13, 6.2, 5.77], [7.65, 2.65, 9.65], [1.08, 4.68, 1.01], [7.26, 6.43, 1.08], [6.34, 10.25, 4.72], [6.18, 9.66, 7.79], [6.41, 1.5, 1.87], [7.55, 0.11, 10.04], [8.7, 3.8, 2.07], [2.19, 1.73, 8.36], [3.21, 9.83, 10.28], [0.55, 8.07, 0.86], [3.89, 1.2, 3.54]], "Mg": [[3.39, 4.55, 9.33], [9.84, 1.43, 0.38], [8.75, 9.14, 6.04], [3.44, 8.88, 4.7]], "N": [[8.92, 3.28, 0.36], [10.3, 10.2, 6.9], [9.2, 5.0, 5.09], [3.26, 1.23, 9.88], [7.77, 5.36, 2.42], [1.53, 6.61, 4.0], [1.63, 6.51, 1.02], [5.9, 6.24, 10.26], [10.22, 1.78, 4.69], [10.25, 8.73, 2.37], [0.46, 4.91, 9.63], [6.34, 1.5, 0.05], [2.63, 2.59, 3.88], [5.06, 2.42, 2.74], [7.19, 8.96, 9.27], [0.15, 4.11, 2.53], [6.04, 4.53, 4.58], [2.36, 1.23, 6.55], [4.5, 0.12, 4.89], [4.29, 7.75, 3.14], [7.81, 2.38, 2.85], [6.71, 9.14, 6.17], [0.06, 8.12, 9.44], [2.39, 3.49, 7.92], [8.34, 1.19, 8.83], [0.82, 1.38, 1.77], [8.32, 7.06, 7.39]], "O": [[1.11, 4.12, 5.33], [0.74, 5.94, 7.03], [3.17, 0.4, 2.14], [4.98, 8.3, 8.16], [2.65, 3.59, 1.05], [0.67, 0.94, 9.07], [7.0, 1.49, 5.09], [7.7, 4.26, 8.77], [3.92, 5.29, 2.79], [2.87, 7.75, 6.22], [7.08, 8.11, 1.8], [9.83, 7.76, 5.22], [8.63, 6.46, 10.36], [4.53, 2.81, 6.16], [6.65, 6.91, 4.69], [5.17, 0.71, 7.9], [8.29, 9.96, 4.0], [1.85, 9.29, 0.82], [8.52, 0.02, 1.05], [5.11, 3.62, 9.07], [10.04, 3.04, 7.35], [4.69, 8.99, 0.4], [2.85, 6.46, 8.8], [1.48, 9.71, 4.21], [3.44, 5.05, 5.74], [5.76, 5.73, 7.22], [2.5, 9.25, 8.68], [6.09, 10.32, 2.72]]}}, "density": {"method": "The volume that VASP's r²SCAN+rVV10 gave after the learned potential's quench.", "known_error": "It was 4% from the measured density (root mean square) in 45 oxide glasses and dense films.", "g_per_cm3": 3.03}, "thermal_conductivity": {"method": "Calculated by the harmonic theory of Allen and Feldman, in r²SCAN+rVV10 without spin, by our plane-wave PAW DFT code. That relaxed the cell's atoms again at its volume, to 0.003 eV/Å, and found its force constants by perturbation theory, at 500 eV and Γ. They were interpolated to 4×4×4 wavevectors, with the long-ranged forces of the Born charges. A mode's diffusivity sums its couplings to the others by the heat flux, and we gave that sum's delta function a Gaussian's standard deviation of 1.6 meV, which is four spacings of the lower half of the modes. The modes have Bose–Einstein statistics, and the structure is frozen at every temperature. Anharmonicity, the long free paths of sound waves, any electrons' heat and a film's interfaces are left out.", "known_error": "It usually reads low, and it failed its check on films. For about 55 bulk oxide glasses at room temperature, it gave a median 0.8 of the measured value, and 0.65 to 1.1 for eight in ten. About a quarter of those were measured as diffusivities, which we multiplied by our own heat capacities. For 19 oxide and nitride films the median was 0.8 too, but that range was 0.5 to 1.6, and it predicted the changes between one laboratory's films no better than assuming none. In–Zn and In–Ga–Zn oxides read 0.45 to 0.75, and no oxide of Hf or Zr could be checked. Other temperatures are nearly unchecked, and the cold values can be much lower still, as Si₃N₄'s was at 100 K.", "cautions": ["Some of these results are doubtful; see the notes after them."], "at_300_k_w_per_m_k": 1.52, "along_x_y_and_z_at_300_k_w_per_m_k": [1.51, 1.63, 1.44], "by_temperature_w_per_m_k": {"100 K": 0.582, "150 K": 0.934, "200 K": 1.2, "250 K": 1.39, "300 K": 1.52, "400 K": 1.7, "500 K": 1.8, "600 K": 1.86}, "notes_on_the_results": {"cautions": ["In this cell, halving or doubling the Gaussian changes the value at 100 K by 15%."]}}, "dielectric_response": {"method": "Perturbation theory in r²SCAN+rVV10 by our DFT code, on a shifted 2×2×2 mesh, with the ions' part from the harmonic modes at Γ. One soft mode can dominate that part in a cell.", "known_error": "These weren't themselves checked against measurements. In 356 oxide cells both constants were a median 2% above those of a method in VASP, whose static constant erred by about 25% against measured oxides. That one was 1.6 to 1.8 times too high for five of nine films with much La or Zr, and only 0.4 to 0.6 of the four highest measured constants, those of Nb₂O₅, SrTa₂O₆, LaLuO₃ and a bismuth borate.", "electronic_dielectric_constant": 3.54, "static_dielectric_constant": 9.34, "mean_born_charges_e": {"Al": 2.6, "Mg": 2.06, "N": -2.3, "O": -2.06}}, "run_times": ["r²SCAN+rVV10 relaxation, perturbation theory with a field and Allen–Feldman sums in our DFT code (102 atoms): 339 s on 16 vCPUs (AMD EPYC)."]}